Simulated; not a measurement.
{"formula": "HfCoNi2", "space_group": "P4/mmm", "property": "magnetic moments under pressure", "method": {"name": "r²SCAN, from cells of slightly less and more volume with the shape and atoms relaxed, at 0 K", "program": "dft", "known_error": "In our tests of r²SCAN on three strongly magnetic metals, the net moment's fall with pressure was within 12% of the measured one in two of them, but three times too small in YFe₂, and in 29 crystals whose d ln m/d ln V was 1 or more, another meta-GGA found no magnetic order in half, and typically differed by a factor of two in the rest."}, "notes": ["The values leave out spin–orbit coupling.", "The remaining notes are on the crystal's structure and ground state.", "r²SCAN puts the magnetic metals Cr, Fe and Co too low in energy beside many of their compounds, so one that has been made can seem unstable, most of all where that element is among its competing phases.", "r²SCAN can give a metal moments that are too large, or that the real one lacks, and can choose the wrong order."], "values": {"log_moment_slope_with_log_volume": 1.77, "hydrostatic_bulk_modulus_GPa": 193}, "structure": {"cell": {"a": 3.655, "c": 3.766}, "sites": [["Hf", "1a", 0, 0, 0], ["Co", "1c", 0.5, 0.5, 0], ["Ni", "2e", 0, 0.5, 0.5]], "relaxed_in": "r²SCAN", "starting_structure": "a calculated one from the Alexandria database"}, "ground_state": {"method": "r²SCAN", "program": "dft", "energy_above_hull_meV_per_atom": 85, "magnetic_order": "ferromagnetic"}, "notes_on_the_results": {"notes": ["With 2% less and more volume (steps of 0.02 in ln V), and the shape and atoms relaxed, in the same magnetic order, the pressure changes by +4.04 and −3.68 GPa, which is a bulk modulus of 193 GPa. Each 1% of volume changes a by 0.35% and c by 0.31%.", "The integral of the spin density's size, which is 0.45 μB per atom, changes by −3.53% when squeezed and by +3.56% when stretched, so d ln m/d ln V is 1.77. The net moment changes by −0.008 and +0.009 μB per formula unit."]}, "run_times": {"this_property": ["r²SCAN relaxation in a fixed cell, 5 runs (4 atoms, 3,888 k-points, spin-polarised, 1 step): 11 to 23 s each on 16 vCPUs, summing to 85 s."]}}